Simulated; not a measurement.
{"formula": "Ca4Al5", "space_group": "P6_3/mmc", "property": "orbital make-up of the electronic states", "method": {"name": "r²SCAN, with Löwdin's projections of the states", "program": "our DFT code", "known_error": "In our tests on 61 crystals, our DFT code and VASP agreed within 0.05 eV on a centre and 1 point on a share nine times in ten, but another choice of orbitals often changes a share by 10 to 60% of itself, and typically moves a centre by 0.1 eV, or by 0.3 for an early metal's d and 0.7 for a metal's p."}, "notes": ["Our DFT code projects the states on free atoms' orbitals, made orthogonal by Löwdin's method, and our own script averages over energy, so counts and shares are approximate.", "A shell's centre is the mean energy of the middle 80% of its filled states, over all its element's atoms, and its marks are the means around their 10% and 90% points. Its count includes its share of the bonds, so a formally empty shell has one too.", "Energies are from the Fermi level, and states are counted down to −17 eV. A shell may have gaps between its marks, so its centre is a mean and needn't be a level. Weight in a distant band can pull a mark far out, and the centre too.", "Densities of states are of both spins, and are converged to about 5%, except beside narrow peaks and in dips. Those at the Fermi level are averaged over about 0.1 eV, so beside a steep edge they take in its tail.", "The rest of the states lies in shells that aren't named, such as most elements' outer s, or in no orbital, as between the atoms. Most metals' empty p shells aren't projected on, so their neighbours' counts and shares take in part of that weight.", "The empty d shell of Ca is projected on for the shares, and not for the counts.", "The d shell of Ca is wide enough to take in part of the neighbours' states, so its weight at the Fermi level can be too high."], "values": {"filled_shells": {"Al 3p": {"electrons_per_atom": 2.8, "centre_eV": -2.54, "lower_mark_eV": -6.3, "upper_mark_eV": -0.6}}, "states_at_the_fermi_level_per_eV_per_atom": 0.49, "mean_states_per_eV_per_atom_in_ranges_from_the_fermi_level": {"−1.5 to 0 eV": 0.5, "−0.3 to 0 eV": 0.42, "0 to 0.3 eV": 0.33, "0 to 1.5 eV": 0.55}, "shares_at_the_fermi_level_percent": {"Ca 3d": 46, "Al 3p": 34, "the rest": 19}, "states_at_the_fermi_level_per_eV_per_atom_of_its_element": {"Ca 3d": 0.51, "Al 3p": 0.3}}, "structure": {"cell": {"a": 5.619, "c": 16.602}, "sites": [["Ca", "4e", 0, 0, 0.1437], ["Ca", "4f", "1/3", "2/3", 0.0678], ["Al", "4f", "1/3", "2/3", 0.6199], ["Al", "6h", 0.4959, 0.9918, 0.25]], "relaxed_in": "r²SCAN", "starting_structure": "a calculated one from the Open Quantum Materials Database"}, "ground_state": {"method": "r²SCAN", "program": "our DFT code", "energy_above_hull_meV_per_atom": 0, "magnetic_order": "none"}, "notes_on_the_results": {"notes": ["Within 1.5 eV of the Fermi level the density of states, per eV and atom and averaged over about 0.1 eV, is highest (0.94) at −1.40 eV. It stays above half of that from −1.88 to −1.18 eV, which reaches beyond those 1.5 eV. Within 1.5 eV of the Fermi level it is lowest (0.25) at +0.25 eV."]}, "run_times": {"this_property": ["Our DFT code, r²SCAN single point with density of states, 2 runs (18 atoms, 147 k-points, 784-point k-mesh for the density of states): 21 s each on 16 vCPUs (AMD EPYC).", "Of these, the runs added for the analysis of the shells (methods run: r²SCAN) used 5.6 vCPU-minutes.", "Of these, the runs added for the analysis of the Fermi level (methods run: r²SCAN) used 5.6 vCPU-minutes.", "A calculation may also rest on runs that weren't added for it."]}}